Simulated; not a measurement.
{"formula": "GdFe2", "space_group": "Fd-3m", "property": "relaxed structure and ground state", "method": {"name": "optB86b-vdW", "program": "VASP 6.6.1", "in_general": "The crystal is relaxed with density functional theory in VASP, a plane-wave PAW code, using optB86b-vdW, a nonlocal van der Waals functional, with spin. DFT starts from a learned potential's guess (PET-MAD or PET-OMat) where that lies near the starting structure, and from the starting structure too where the guess goes far. A few collinear magnetic orders are tried wherever a moment survives, and the relaxation keeps the starting symmetry unless such an order lowers it. All this is at 0 K, for perfectly ordered crystals, without zero-point energy, spin–orbit coupling or a Hubbard U. VASP gives the energies, forces and stresses, and our own optimiser moves the atoms and the cell, with the stress corrected for the finite cutoff.", "caveats": ["This functional's exchange is a GGA's, which makes a magnetic insulator's gap far too narrow, or closes it. In our test rev-vdW-DF2 gave NiCl₂ 1.0 eV, where HSE06 gave 4.2."]}, "notes": ["This functional's exchange is a GGA's, which makes a magnetic insulator's gap far too narrow, or closes it. In our test rev-vdW-DF2 gave NiCl₂ 1.0 eV, where HSE06 gave 4.2."], "values": {"volume_Å3_per_atom": 15.63, "density_g_per_cm3": 9.52, "band_gap_eV": 0.0, "magnetic_order": "ferromagnetic", "net_spin_moment_μB_per_formula_unit": 10.4, "largest_atomic_spin_moment_μB": 6.73}, "structure": {"origin_choice": 2, "cell": {"a": 7.212}, "sites": [["Gd", "8a", 0.125, 0.125, 0.125], ["Fe", "16d", 0.5, 0.5, 0.5]], "relaxed_in": "optB86b-vdW", "starting_structure": "a calculated one from the Materials Project", "before_relaxation": {"space_group": "Fd-3m", "origin_choice": 2, "cell": {"a": 7.38}, "sites": [["Gd", "8a", 0.125, 0.125, 0.125], ["Fe", "16d", 0.5, 0.5, 0.5]]}}, "notes_on_the_results": {"notes": ["Relaxed GdFe₂: space group Fd-3m, 6 atoms in the primitive cell, 15.63 Å³ per atom, 9.52 g/cm³", "Neighbours: Gd has 12 Fe at 2.99 Å and 4 Gd at 3.12 Å. Fe has 6 Fe at 2.55 Å and 6 Gd at 2.99 Å [icosahedron].", "Elemental Fe couldn't be calculated in optB86b-vdW, so there is no formation energy.", "Magnetism: ferromagnetic, with a net moment of 10.40 μB per formula unit (μ₀M = 2.585 T). The moments within atomic spheres, whose radii are about 0.4 of each atom's shortest bond and so grow with it, are Gd 6.73, Fe 1.89 μB.", "This is the lowest state found from 14 collinear starts (one more did not converge). On the structure relaxed from parallel spins, rougher runs with fewer k-points give the states these energies in meV per Gd or Fe atom, by the share of pairs that are opposed: parallel, 0; 1/4 of Fe–Fe at 2.55 Å and 3/8 of Fe–Gd at 2.99 Å, +14.0; 1/3 of Fe–Fe at 2.55 Å and 7/12 of Fe–Gd at 2.99 Å, +19.9. With each relaxed and with the full k-points, the best other state lies 13.2 meV per Gd or Fe atom higher. The list leaves out further states, from +29 up.", "Band gap (optB86b-vdW): none, so it is a metal. The density of states at the Fermi level, averaged over about 0.1 eV, is 1.36 per eV per atom. Its spin polarisation is 24%, in favour of the minority spin."]}, "run_times": {"this_calculation": ["VASP, optB86b-vdW single point, 20 runs (spin-polarised): from 77 s (6 atoms, 432 k-points, light settings) to 41 min (12 atoms, 256 k-points) on 16 vCPUs, summing to 4.4 h.", "The learned potential PET-OMat, finite-difference Hessian to precondition DFT's relaxation, 4 runs: from 8 s to 13 s (both of those: 12 atoms) on 4 vCPUs, summing to 40 s.", "VASP, optB86b-vdW relaxation, 3 runs (spin-polarised): from 4.5 min (6 atoms, 6×6×6 k-mesh, 3 steps) to 99 min (12 atoms, 108 k-points, 7 steps) on 16 vCPUs, summing to 2.7 h.", "VASP, optB86b-vdW single point, with its SCF unconverged, 2 runs (12 atoms, 216 k-points, spin-polarised, light settings): 2.1 to 2.2 h each on 16 vCPUs.", "VASP, check of an input that wasn't run, unfinished: 2 s on 16 vCPUs (AMD EPYC).", "VASP, optB86b-vdW relaxation, unfinished (12 atoms, 256 k-points, spin-polarised): 6.0 h on 16 vCPUs (AMD EPYC).", "VASP, optB86b-vdW single point with band energies (6 atoms, 8×8×8 k-mesh, bands at 68 k-points, spin-polarised): 7.9 min on 16 vCPUs (AMD EPYC).", "Together these used 281 vCPU-hours."]}}